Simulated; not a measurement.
{"formula": "Cs2CePa2Se6", "space_group": "C2/m", "property": "orbital make-up of the electronic states", "method": {"name": "r²SCAN+rVV10, with Löwdin's projections of the states", "program": "our DFT code", "known_error": "In our tests on 61 crystals, our DFT code and VASP agreed within 0.05 eV on a centre and 1 point on a share nine times in ten, but another choice of orbitals often changes a share by 10 to 60% of itself, and typically moves a centre by 0.1 eV, or by 0.3 for an early metal's d and 0.7 for a metal's p."}, "notes": ["Our DFT code projects the states on free atoms' orbitals, made orthogonal by Löwdin's method, and our own script averages over energy, so counts and shares are approximate.", "A shell's centre is the mean energy of the middle 80% of its filled states, over all its element's atoms, and its marks are the means around their 10% and 90% points. Its count includes its share of the bonds, so a formally empty shell has one too.", "Energies are from the Fermi level, and states are counted down to −12 eV, or −17 for Cs 5p, Ce 5d, Pa 6d and Se 4p. A shell may have gaps between its marks, so its centre is a mean and needn't be a level. Weight in a distant band can pull a mark far out, and the centre too.", "In reality the 5f states of Pa are much changed by spin–orbit coupling and by correlation, which are left out, so their figures are only a rough guide.", "Densities of states are of both spins, and are converged to about 5%, except beside narrow peaks and in dips. Those at the Fermi level are averaged over about 0.1 eV, so beside a steep edge they take in its tail.", "The empty d shell of Cs isn't projected on, though those of Ca, Sr and Ba are. So the other atoms' figures take in part of that weight, and can read up to about a fifth higher than they would beside one of those three.", "The rest of the states lies in shells that aren't named, such as most elements' outer s, or in no orbital, as between the atoms. Most metals' empty p shells aren't projected on, so their neighbours' counts and shares take in part of that weight.", "The d shells of Ce and Pa are wide enough to take in part of the neighbours' states, so their weight in the filled states and at the Fermi level can be too high.", "These states are calculated without spin–orbit coupling, which would split Ce 4f, Cs 5p and Se 4p.", "The remaining notes are on the crystal's structure and ground state.", "Few compounds of Pa have been made, so a missing competing phase is likelier than usual.", "r²SCAN leaves the 4f electron of trivalent Ce at the Fermi level, which can make an insulator a metal. A partly filled 4f shell has several states in r²SCAN, and a calculation can end in one that is up to 0.1 eV per atom above the lowest.", "A partly filled 5f shell has several states in r²SCAN, and a calculation can end in one that is up to 0.1 eV per atom above the lowest, with another gap and another ranking of the magnetic orders.", "r²SCAN puts the filled 5f levels of protactinium too high and the empty ones too low, which can close a gap, and then makes its magnetic order unreliable.", "r²SCAN+rVV10 can give a metal moments that are too large, or that the real one lacks, and can choose the wrong order."], "caution": "The crystal's structure or ground state is in some doubt; see the notes after the results.", "values": {"filled_shells": {"Cs 5p": {"electrons_per_atom": 6.0, "centre_eV": -10.22, "lower_mark_eV": -10.5, "upper_mark_eV": -10.0}, "Ce 5d": {"electrons_per_atom": 1.7, "centre_eV": null, "lower_mark_eV": null, "upper_mark_eV": -2.8}, "Ce 4f": {"electrons_per_atom": 1.2, "centre_eV": -0.98, "lower_mark_eV": -2.8, "upper_mark_eV": -0.7}, "Pa 6d": {"electrons_per_atom": 2.3, "centre_eV": null, "lower_mark_eV": null, "upper_mark_eV": -2.8}, "Pa 5f": {"electrons_per_atom": 1.9, "centre_eV": -1.12, "lower_mark_eV": -3.4, "upper_mark_eV": -0.1}, "Se 4p": {"electrons_per_atom": 4.6, "centre_eV": -3.67, "lower_mark_eV": -4.7, "upper_mark_eV": -2.9}}, "states_at_the_fermi_level_per_eV_per_atom": 0.38, "mean_states_per_eV_per_atom_in_ranges_from_the_fermi_level": {"−1.5 to 0 eV": 0.24, "−0.3 to 0 eV": 0.4, "0 to 0.3 eV": 0.97, "0 to 1.5 eV": 2.07}, "shares_at_the_fermi_level_percent": {"Pa 5f": 49, "Pa 6d": 19, "Ce 4f": 19, "Ce 5d": 4, "Se 4p": 4, "the rest": 5}, "states_at_the_fermi_level_per_eV_per_atom_of_its_element": {"Ce 5d": 0.18, "Ce 4f": 0.79, "Pa 6d": 0.4, "Pa 5f": 1.03, "Se 4p": 0.028}}, "structure": {"cell": {"a": 7.414, "b": 12.798, "c": 8.817, "beta": 105.7}, "sites": [["Cs", "4g", 0, 0.1658, 0], ["Ce", "2c", 0, 0, 0.5], ["Pa", "4h", 0, 0.3368, 0.5], ["Se", "4i", 0.2786, 0, 0.3087], ["Se", "8j", 0.2303, 0.1724, 0.6859]], "relaxed_in": "r²SCAN+rVV10", "starting_structure": "a calculated one from the Alexandria database"}, "ground_state": {"method": "r²SCAN+rVV10", "program": "our DFT code", "energy_above_hull_meV_per_atom": 39, "magnetic_order": "ferromagnetic", "kind_of_order_is_decided_in_this_method": false}, "notes_on_the_results": {"notes": ["Part of Ce 5d lies far down, among the s bands, which pull its lower mark down to −12.1 eV, and can pull its centre too, which comes out at −4.54 eV, so neither is given as a value.", "Part of Pa 6d lies far down, among the s bands, which pull its lower mark down to −13.7 eV, and can pull its centre too, which comes out at −5.11 eV, so neither is given as a value.", "Within 1.5 eV of the Fermi level the density of states, per eV and atom and averaged over about 0.1 eV, is highest (3.82) at +1.20 eV. Unaveraged, it is under 0.002, as in a gap or a very light band, from about −2.61 to −0.86 eV.", "The remaining notes are on the crystal's structure and ground state.", "The ground state's moments on protactinium are the spins alone, without the orbital moments that spin–orbit coupling brings. The real moments on protactinium, and their order, may be quite different, or they may vanish.", "The magnetic order is undecided, since an order that lay near or below parallel spins in rougher runs has no final run on this structure.", "Spin–orbit coupling takes the ground state's density of states at the Fermi level from 0.38 to 0.51 per eV per atom."]}, "run_times": {"this_property": ["Our DFT code, r²SCAN+rVV10 single point with density of states, with its SCF unconverged (44 atoms, 45 k-points, 240-point k-mesh for the density of states, spin-polarised): 3.1 h on 16 vCPUs (Intel Xeon).", "Our DFT code, r²SCAN+rVV10 single point with density of states (44 atoms, 45 k-points, 240-point k-mesh for the density of states, spin-polarised): 3.9 h on 32 vCPUs (Intel Xeon).", "Together these used 175 vCPU-hours."]}}